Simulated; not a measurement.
{"formula": "CaIrGa6", "space_group": "P4/mmm", "property": "electric field gradients and quadrupole couplings", "method": {"name": "r²SCAN", "program": "dft", "known_error": "In our tests on 74 crystals, 83 quadrupole couplings of various elements lay typically 10% from the measured ones, and within 25% four times in five, though small ones can be far off."}, "notes": ["Spin–orbit coupling is left out, which can move the gradients at and beside Ir. In our tests it moved some heavy elements' by next to nothing, and Bi's in Bi₂Se₃ by over half."], "caution": "Some of these results are doubtful; see the notes after them.", "values": {"sites": null}, "structure": {"cell": {"a": 4.212, "c": 8.405}, "sites": [["Ca", "1a", 0, 0, 0], ["Ir", "1b", 0, 0, 0.5], ["Ga", "2h", 0.5, 0.5, 0.1443], ["Ga", "4i", 0, 0.5, 0.3314]], "relaxed_in": "r²SCAN", "starting_structure": "a calculated one from the Open Quantum Materials Database"}, "ground_state": {"method": "r²SCAN", "program": "dft", "energy_above_hull_meV_per_atom": 17, "magnetic_order": "none"}, "notes_on_the_results": {"notes": ["The gradients are for atoms at rest. Vzz is the tensor's principal value of largest size, in 10²¹ V/m², and η its asymmetry. C_Q is the size of eQVzz/h, for ¹⁹¹Ir, which has spin 3/2 and Q = +816 mb (Stone, IAEA, INDC(NDS)-0833, 2021). A site's number counts its element's sites in the structure's order. None is given as a value, since a gradient at Ir didn't settle.", "The gradient at Ir didn't settle, since its Vzz of about +0.74 changes by 0.53 on a coarser mesh of k-points.", "Vzz at other sites: Ca +2.11, Ga1 −3.12, Ga2 +7.12.", "At another element's site that isn't called unsure, a coarser mesh of k-points may change the gradient by up to a quarter, or by 0.04 × 10²¹ V/m² where it is small."]}, "run_times": {"this_property": ["r²SCAN single point with electric field gradients (8 atoms, 2,700 k-points, 800 eV cutoff): 58 s on 16 vCPUs (AMD EPYC).", "r²SCAN single point with electric field gradients (8 atoms, 1,210 k-points, 800 eV cutoff): 95 s on 4 vCPUs (AMD EPYC).", "Together these used 22 vCPU-minutes."]}}